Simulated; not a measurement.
{"material": "amorphous As₃₄Ge₂₃Se₂₃.₆S₁₉.₄", "family": "chalcogenide glasses", "design": {"Ge": 23, "As": 34, "Sb": 0, "Si": 0, "Ga": 0, "chalcogens": {"Se": 55, "S": 45}}, "nominal_atomic_percent": {"As": 34, "Ge": 23, "Se": 23.65, "S": 19.35}, "method": "A learned potential (a NEP fitted to r²SCAN-D3) cooled 16 melts of about 400 atoms from 1400 K at 0.5 K/ps in LAMMPS. The melts were cooled under 0.1 GPa, which was then released. The densities and neighbours are the potential's, at 300 K, over the 16 that stayed amorphous. The mean coordination counts an atom's neighbours, which lie within 1.18 times the sum of the covalent radii. The neighbours are counted in the same way. The rest are means over small cells, which the potential quenched faster. r²SCAN-D3 in the DFT code relaxed the atoms without spin, in a cell whose volume the potential had set, and HSE06 was run on the result. A gap lies between a cell's highest filled and lowest empty levels at Γ. The gap without tail states leaves about four orbitals per hundred atoms out of each band. The formation energy is from the elements' crystals, with no correction. The quench is many orders of magnitude faster than any real melt's, and the glass has no hydrogen or pores, so a deposited film may be denser or lighter. This composition may crystallise or unmix when it is really melted. In tests r²SCAN-D3 lowered the potential's resting cells by 20 to 75 meV/atom, so the potential's structures are approximate.", "check_against_measurements": {"summary": "This method's density was compared with 44 bulk chalcogenide glasses. It was 5% low on average and 12% low at worst, and a change between any two was off by 4.4% (root mean square). Between like glasses of one series it did no better than keeping the volume of an atom constant. The error follows the composition, for a reason that is unchecked. Ge–As–Se glasses with at most 25% Ge and at least 60% Se were 6 to 10% too light and GeS₂ 12%, while selenides with 33 to 40% Ge were within 2%, glasses with Ga within about 3%, and tellurides 0 to 5% too light. The number density is the same quantity over the known mean mass, so it has the same errors. No deposited film was compared, and nor was any gap, formation energy or coordination number.", "properties": {"density": {"bar": "met", "least_change_taken_as_resolved": "13%"}, "number density": {"bar": "met", "least_change_taken_as_resolved": "13%"}}}, "density_g_per_cm3": {"mean": 3.972, "standard_error": 0.012}, "atoms_per_nm3": {"mean": 35.671, "standard_error": 0.114}, "mean_coordination": {"mean": 2.806, "standard_error": 0.003}, "formation_energy_ev_per_atom": {"mean": -0.073, "standard_error": 0.003}, "r2scan_gap_ev": {"mean": 0.569, "standard_error": 0.08}, "r2scan_gap_without_tail_states_ev": {"mean": 1.488, "standard_error": 0.037}, "hse06_gap_ev": {"mean": 0.907, "standard_error": 0.107}, "hse06_gap_without_tail_states_ev": {"mean": 1.933, "standard_error": 0.041}, "each_glass_density_g_per_cm3": [4.034, 3.951, 3.953, 3.899, 3.986, 3.872, 3.941, 3.991, 3.949, 3.943, 3.975, 4.019, 4.057, 3.95, 4.018, 4.017], "neighbours": {"As": {"As": {"number": 1.863, "distance_angstrom": 2.507}, "Ge": {"number": 0.554, "distance_angstrom": 2.492}, "S": {"number": 0.214, "distance_angstrom": 2.277}, "Se": {"number": 0.399, "distance_angstrom": 2.434}}, "Ge": {"As": {"number": 0.819, "distance_angstrom": 2.492}, "Ge": {"number": 0.136, "distance_angstrom": 2.518}, "S": {"number": 1.386, "distance_angstrom": 2.266}, "Se": {"number": 1.542, "distance_angstrom": 2.406}}, "S": {"As": {"number": 0.376, "distance_angstrom": 2.277}, "Ge": {"number": 1.648, "distance_angstrom": 2.266}, "Se": {"number": 0.001, "distance_angstrom": 2.179}}, "Se": {"As": {"number": 0.573, "distance_angstrom": 2.434}, "Ge": {"number": 1.499, "distance_angstrom": 2.406}, "S": {"number": 0.001, "distance_angstrom": 2.179}}}, "small_cells": {"asked": 6, "relaxed": 6, "with_hse06": 6, "whose_relaxation_ended_early": 0, "with_crystalline_order": 0}, "run_times": ["a learned potential's quench at 0.5 K/ps in LAMMPS, 4 melts to a run, 4 runs (400 to 401 atoms): 4,633 to 7,018 s each on 4 vCPUs (AMD EPYC, Intel Xeon).", "a learned potential's quench of 6 small cells in LAMMPS (82 atoms): 343 s on 4 vCPUs (AMD EPYC).", "r²SCAN-D3 relaxation, 6 runs (82 to 83 atoms): 80 to 618 s each on 16 vCPUs (AMD EPYC, Intel Xeon).", "r²SCAN-D3 single point, 6 runs (82 to 83 atoms): 14 to 28 s each on 16 vCPUs (AMD EPYC, Intel Xeon).", "HSE06 single point, 6 runs (82 to 83 atoms): 29 to 64 s each on 16 vCPUs (AMD EPYC, Intel Xeon)."]}